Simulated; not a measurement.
{"compound": "Cr(hfac)3", "formula": "C15H3CrF18O6", "g_per_mol": 673.2, "ligands_with_charges_guessed_from_their_bond_lengths": {"hfac": "FC(F)(F)C(=O)C=C([O-])C(F)(F)F, bound by 2 O"}, "crystal": "The start is a measured structure (at 91 K, Philip G. Jessop et al., 2002, doi:10.1021/ic020057h; COD 4318157). As it's used here, it's in P2_1/c and is made of molecules, with 4 C15H3CrF18O6 in a primitive cell.", "method": "Plane-wave PAW DFT in VASP 6.6.1, at 520 eV, without spin–orbit coupling. rev-vdW-DF2 relaxed the crystal, with its cell and in its starting symmetry unless a mode at Γ proved clearly unstable, and the free molecule. r²SCAN-D4, r²SCAN+rVV10 and, in all but the dearest crystals, PBE0-D4 are single points on those structures. The compound is taken to stay this crystal and to evaporate whole: melting, other crystal forms, the loss of a ligand and decomposition weren't calculated, so a value doesn't show that it can be sublimed. Each molecule is in a cube that keeps it over 9 Å from its images, with a dipole correction. The crystal's k-mesh is 2×2×1 for its energies, in a primitive cell of 8.7×12.9×19.1 Å, and repeats over at least 10.5 Å for its relaxation. PBE0's exact exchange is cut off at 7 Å in both phases. No larger or smaller molecule was tried in the vapour. Its vibrations weren't calculated, so it has no vapour pressure, and the crystal's stability is untested.", "known_errors": ["In a check against measurements, rev-vdW-DF2 met our marks for enthalpies and temperatures, but missed our mark for changes between like compounds. They're mostly halides, carbonyls, cyclopentadienyls and β-diketonates, with no amide or alkoxide. Some vibrations, single points and gases' shapes were redone after its first scores.", "On 69 measured crystals the enthalpy's mean error was 13% in rev-vdW-DF2, 13% in r²SCAN-D4, 19% in r²SCAN+rVV10 and 11% in PBE0-D4, with biases of +8%, +3%, +17% and +3%. Part of that is the measurements', as two of one compound differ by 13% on average, in the 39 that have several. In rev-vdW-DF2 the change between 92 like pairs was off by 14 kJ/mol (81% of its mean size), with the right sign in 40 of the 53 changes of 10 kJ/mol or more.", "On 29, the kelvins at which a measured pressure is reached were off by 8%, 12%, 8% and 12%, in that order of methods, and the pressures by a mean 1.0, 1.6, 1.0 and 1.7 powers of ten. For the 16 metal-organics, hypothetical packings included, log10 of the calculated pressure over the measured one averaged +1.2, +1.9, +0.1 and +2.4, and 9 M(acac)3's entropies of sublimation were 12 to 20% too high, which r²SCAN+rVV10's high enthalpies offset.", "Hypothetical packings were off by 24% in 25 enthalpies and 15% in 6 temperatures, in rev-vdW-DF2. The worst temperature, ZrBr4's, was off by -44%.", "A second DFT program, our DFT code, repeated 44 early crystals' static energies on the same structures. It differed by a mean 1.5% in r²SCAN+rVV10, but was always lower in rev-vdW-DF2: by 4 to 7% for compounds with carbon, and by up to 18% for halides.", "In small crystals, 680 eV (six tested) or finer grids (five) moved the static energies by 0.6% at most. Another 3 Å on the least vacuum and the mesh's least repeat (eleven) moved them by up to 0.3%, or 2% in SbI3. A larger cell for the vibrations moved six crystals' entropies by up to 1.6%, and their lowest optical modes by up to 7%, but in 39 whose first cell had forces of over 0.04 eV/Å it moved the entropy by up to 6%, and in 17 of those a low mode by 10 to 58%. ", "For a random 30 early molecules of over 35 atoms, a longer search of the gas's shapes, from another seed, gained at most 0.6 kJ/mol (0.3% of the static energy). "], "spin": {"net_unpaired_electrons": "3", "about": "The lowest that was found in r²SCAN, for the molecule in its starting shape. It's held in both phases, with the crystal's molecules parallel.", "others_in_kJ_per_mol_above_it": {"1": 104, "5": 271}}, "sublimation": [{"change": "Cr(hfac)3, crystal → Cr(hfac)3, gas", "static_energy_kJ_per_mol": {"rev-vdW-DF2": 121.6, "r²SCAN-D4": 125.6, "r²SCAN+rVV10": 155.5, "PBE0-D4": 106.1, "range": "49.4 kJ/mol, 39% of their mean size"}, "enthalpy_at_298_K_kJ_per_mol_guessed_as_2RT_less": {"rev-vdW-DF2": 116.6, "r²SCAN-D4": 120.6, "r²SCAN+rVV10": 150.6, "PBE0-D4": 101.1, "range": "49.5 kJ/mol, 40% of their mean size"}}], "parts_of_the_first_static_energy_kJ_per_mol": {"parting_the_rigid_molecules_in_rev-vdW-DF2": 128.1, "their_relaxing_in_the_gas_in_rev-vdW-DF2": -6.5, "the_D4_term_of_r²SCAN-D4": 78.5, "the_D4_term_of_PBE0-D4": 127.5}, "in_rev-vdW-DF2": {"mean_bonds_Å": {"measured": {"Cr–O": 1.957}, "relaxed_crystal": {"Cr–O": 1.952}, "gas": {"Cr–O": 1.949}}, "crystal": {"density_g_per_cm3": 2.074, "short_contacts_between_molecules_Å": {"F···C": 2.99, "F···F": 2.75, "F···H": 2.5, "Cr···F": 3.97}, "space_group": "P2_1/c", "hall_symbol": "-P 2ybc", "cell_Å_and_degrees": [8.747, 12.93, 20.703, 90.0, 112.967, 90.0], "fractional_sites": "Cr 0.7500 0.9835 0.7752; F 0.6785 0.3119 0.8545; F 0.8328 0.2768 0.9648; F 0.9482 0.2936 0.8884; F 0.6255 0.8096 0.9389; F 0.6384 0.9442 0.0056; F 0.8677 0.8677 0.0111; F 0.6121 0.1125 0.5162; F 0.7810 0.9809 0.5586; F 0.8624 0.1382 0.5970; F 0.2234 0.1685 0.6564; F 0.1563 0.0379 0.5822; F 0.1867 0.0134 0.6916; F 0.3208 0.9462 0.8388; F 0.2680 0.8450 0.9126; F 0.3082 0.7784 0.8226; F 0.8274 0.6419 0.6518; F 0.6322 0.7546 0.5960; F 0.6058 0.6542 0.6768; O 0.7955 0.1186 0.8212; O 0.7201 0.9216 0.8551; O 0.7832 0.0384 0.6938; O 0.5138 0.0189 0.7335; O 0.9849 0.9454 0.8178; O 0.6964 0.8538 0.7236; C 0.7525 0.0741 0.9252; C 0.4965 0.0598 0.6180; C 0.9732 0.7930 0.7498; C 0.7859 0.1413 0.8796; C 0.7257 0.9686 0.9101; C 0.6664 0.0563 0.6340; C 0.4332 0.0443 0.6698; C 0.0516 0.8681 0.8004; C 0.8007 0.7919 0.7150; C 0.8129 0.2570 0.8978; C 0.7113 0.8967 0.9667; C 0.7303 0.0733 0.5756; C 0.2469 0.0650 0.6498; C 0.2395 0.8594 0.8435; C 0.7171 0.7089 0.6594; H 0.7503 0.1038 0.9740; H 0.4116 0.0790 0.5649; H 0.0465 0.7330 0.7386"}, "gas": {"Cr(hfac)3": {"search": "The learned potential OrbMol-v2 relaxed 16 shaken starts, with any groups turned, and no other isomer tried. DFT relaxed the shape that it has in the crystal's start, and the potential's lowest. They ended within 0.3 kJ/mol.", "ligand_atoms_at_bonding_distance": "Cr has 6 O", "dipole_D_in_r²SCAN": 0.03, "structure_Å": "Cr -0.009 0.003 0.017; F 4.286 -0.520 1.689; F 3.053 -1.750 3.030; F 4.302 -2.708 1.496; F -0.192 -4.143 -2.094; F 1.990 -4.374 -2.212; F 0.976 -2.876 -3.460; F 0.446 3.380 3.180; F -1.550 3.086 4.048; F -1.345 3.948 2.038; F -1.583 -2.834 3.318; F -2.962 -1.370 4.204; F -3.411 -2.253 2.243; F 2.515 3.260 -2.154; F 2.765 1.454 -3.382; F 1.440 3.070 -4.060; F -3.146 2.268 -3.611; F -3.865 2.059 -1.545; F -3.664 0.284 -2.825; O 1.580 -0.520 1.016; O 0.187 -1.531 -1.170; O -0.216 1.568 1.161; O -1.092 -1.070 1.231; O 1.109 1.038 -1.200; O -1.616 0.534 -0.951; C 2.183 -2.472 -0.237; C -1.575 0.599 2.880; C -0.599 1.870 -2.661; C 2.333 -1.523 0.777; C 1.116 -2.405 -1.136; C -0.870 1.630 2.255; C -1.631 -0.679 2.319; C 0.714 1.709 -2.211; C -1.669 1.270 -1.992; C 3.513 -1.633 1.757; C 0.977 -3.469 -2.238; C -0.833 3.028 2.896; C -2.410 -1.794 3.036; C 1.869 2.386 -2.967; C -3.103 1.477 -2.507; H 2.906 -3.278 -0.325; H -2.087 0.794 3.818; H -0.791 2.474 -3.542"}}}, "run_times": ["r²SCAN single point on a molecule, to choose its spin, in VASP, 3 runs (43 atoms): 208 to 291 s each on 16 vCPUs (AMD EPYC, Intel Xeon).", "rev-vdW-DF2 relaxation of a crystal and its cell in VASP (172 atoms): 6,388 s on 16 vCPUs (AMD EPYC).", "single points on a crystal, up to r²SCAN+rVV10, in VASP (172 atoms): 3,344 s on 16 vCPUs (AMD EPYC).", "single points on a crystal, up to PBE0, in VASP (172 atoms): 41,639 s on 32 vCPUs (AMD EPYC).", "rev-vdW-DF2 single point on a molecule in its crystal's shape, in VASP (43 atoms): 1,321 s on 16 vCPUs (Intel Xeon).", "a search of a molecule's shapes, with the learned potential OrbMol-v2 (43 atoms): 53 s on 8 vCPUs (AMD EPYC).", "rev-vdW-DF2 relaxation of a molecule in VASP, 2 runs (43 atoms): 2,009 to 4,274 s each on 16 vCPUs (AMD EPYC).", "single points on a molecule, up to r²SCAN+rVV10, in VASP (43 atoms): 2,350 s on 16 vCPUs (AMD EPYC).", "single points on a molecule, up to PBE0, in VASP (43 atoms): 2,137 s on 16 vCPUs (AMD EPYC)."]}